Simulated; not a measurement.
{"formula": "BiGa2S4", "space_group": "P4/nnc", "property": "infrared spectrum", "method": {"name": "r²SCAN, from the harmonic vibrations at Γ and the Born charges", "program": "dft", "known_error": "In our tests of r²SCAN on 200 measured infrared and Raman lines of 41 crystals, half of the frequencies were within 1.6% and nine in ten within 7%, soft ones worst, but no intensity was compared with a measurement."}, "notes": ["By symmetry, the optical modes are 4A1g + 4B1g + 5B2g + 12Eg, seen in Raman spectra alone; 5A2u + 11Eu, seen in infrared spectra alone; and 5A1u + 5A2g + 3B1u + 4B2u, seen in neither.", "Only a few kinds of bond are examined in naming a mode's motion, so it may also stretch others.", "The lines are at their harmonic, transverse frequencies. Stability away from Γ wasn't calculated. Intensities are areas, averaged over directions and for a mole of the formula as it's written. A relative one has the largest as 100, and is null where symmetry forbids the line. Brackets give the direction of the field that is absorbed. Only the main shares of the kinetic energy are given.", "The values leave out spin–orbit coupling.", "The remaining notes are on the crystal's structure and ground state.", "Without spin–orbit coupling, the gap in r²SCAN of a compound of Pb, Bi or Po can be far wider than the real one, as it is in PbTe and Bi₂Te₃.", "With spin–orbit coupling a gap in r²SCAN is usually too narrow, so it needn't be nearer the real one than the gap without."], "caution": "Some of these results are doubtful; see the notes after them.", "values": {"infrared_active_lines": 16, "strongest_line_cm-1": 326, "its_intensity_km_per_mol": 898, "total_intensity_km_per_mol": 2878, "highest_polar_longitudinal_frequency_cm-1": 396, "lines": [{"frequency_cm-1": 35, "symmetry": "Eg", "relative_intensity": null, "raman_active": true, "kinetic_energy": "Bi 69%, S 16%"}, {"frequency_cm-1": 48, "symmetry": "A2g", "relative_intensity": null, "raman_active": false, "kinetic_energy": "Bi 99%"}, {"frequency_cm-1": 51, "symmetry": "Eu (⊥ c)", "relative_intensity": 0, "raman_active": false, "kinetic_energy": "Bi 65%, S 18%, Ga 17%"}, {"frequency_cm-1": 57, "symmetry": "Eg", "relative_intensity": null, "raman_active": true, "kinetic_energy": "Bi 44%, Ga 41%"}, {"frequency_cm-1": 58, "symmetry": "Eu (⊥ c)", "relative_intensity": 3, "raman_active": false, "kinetic_energy": "Ga 52%, S 27%, Bi 21%"}, {"frequency_cm-1": 64, "symmetry": "Eg", "relative_intensity": null, "raman_active": true, "kinetic_energy": "Bi 42%, Ga 32%, S 27%"}, {"frequency_cm-1": 67, "symmetry": "A2u (∥ c)", "relative_intensity": 0, "raman_active": false, "kinetic_energy": "Bi 56%, Ga 26%, S 18%"}, {"frequency_cm-1": 75, "symmetry": "B2g", "relative_intensity": null, "raman_active": true, "kinetic_energy": "Ga 60%, S 40%"}, {"frequency_cm-1": 84, "symmetry": "Eg", "relative_intensity": null, "raman_active": true, "kinetic_energy": "Ga 52%, S 37%"}, {"frequency_cm-1": 90, "symmetry": "Eu (⊥ c)", "relative_intensity": 22, "raman_active": false, "kinetic_energy": "Ga 42%, Bi 35%, S 24%"}, {"frequency_cm-1": 100, "symmetry": "Eu (⊥ c)", "relative_intensity": 4, "raman_active": false, "kinetic_energy": "Ga 54%, S 25%, Bi 20%"}, {"frequency_cm-1": 102, "symmetry": "Eg", "relative_intensity": null, "raman_active": true, "kinetic_energy": "Ga 60%, S 26%"}, {"frequency_cm-1": 109, "symmetry": "Eu (⊥ c)", "relative_intensity": 10, "raman_active": false, "kinetic_energy": "Ga 65%, S 27%"}, {"frequency_cm-1": 113, "symmetry": "Eg", "relative_intensity": null, "raman_active": true, "kinetic_energy": "Ga 67%, S 24%"}, {"frequency_cm-1": 116, "symmetry": "A1u", "relative_intensity": null, "raman_active": false, "kinetic_energy": "Bi 97%"}, {"frequency_cm-1": 117, "symmetry": "A1g", "relative_intensity": null, "raman_active": true, "kinetic_energy": "Bi 100%"}, {"frequency_cm-1": 138, "symmetry": "B2u", "relative_intensity": null, "raman_active": false, "kinetic_energy": "Ga 50%, S 50%"}, {"frequency_cm-1": 142, "symmetry": "B1g", "relative_intensity": null, "raman_active": true, "kinetic_energy": "Ga 57%, S 43%"}, {"frequency_cm-1": 152, "symmetry": "A2g", "relative_intensity": null, "raman_active": false, "kinetic_energy": "Ga 51%, S 49%"}, {"frequency_cm-1": 155, "symmetry": "A1u", "relative_intensity": null, "raman_active": false, "kinetic_energy": "Ga 55%, S 42%"}, {"frequency_cm-1": 179, "symmetry": "Eu (⊥ c)", "relative_intensity": 69, "raman_active": false, "kinetic_energy": "S 77%, Ga 21%"}, {"frequency_cm-1": 181, "symmetry": "Eg", "relative_intensity": null, "raman_active": true, "kinetic_energy": "S 79%, Ga 18%"}, {"frequency_cm-1": 185, "symmetry": "B2g", "relative_intensity": null, "raman_active": true, "kinetic_energy": "S 77%, Ga 23%"}, {"frequency_cm-1": 190, "symmetry": "B2u", "relative_intensity": null, "raman_active": false, "kinetic_energy": "S 92%"}, {"frequency_cm-1": 192, "symmetry": "Eu (⊥ c)", "relative_intensity": 9, "raman_active": false, "kinetic_energy": "S 87%"}, {"frequency_cm-1": 194, "symmetry": "Eg", "relative_intensity": null, "raman_active": true, "kinetic_energy": "S 87%"}, {"frequency_cm-1": 195, "symmetry": "A2u (∥ c)", "relative_intensity": 0, "raman_active": false, "kinetic_energy": "S 81%, Ga 18%"}, {"frequency_cm-1": 196, "symmetry": "B1u", "relative_intensity": null, "raman_active": false, "kinetic_energy": "S 100%"}, {"frequency_cm-1": 198, "symmetry": "A2g", "relative_intensity": null, "raman_active": false, "kinetic_energy": "S 92%"}, {"frequency_cm-1": 204, "symmetry": "A1g", "relative_intensity": null, "raman_active": true, "kinetic_energy": "S 100%"}, {"frequency_cm-1": 212, "symmetry": "B1g", "relative_intensity": null, "raman_active": true, "kinetic_energy": "S 99%"}, {"frequency_cm-1": 220, "symmetry": "A1u", "relative_intensity": null, "raman_active": false, "kinetic_energy": "S 99%"}, {"frequency_cm-1": 232, "symmetry": "B2g", "relative_intensity": null, "raman_active": true, "kinetic_energy": "S 51%, Ga 49%"}, {"frequency_cm-1": 240, "symmetry": "A2u (∥ c)", "relative_intensity": 0, "raman_active": false, "kinetic_energy": "S 51%, Ga 49%"}, {"frequency_cm-1": 292, "symmetry": "Eu (⊥ c)", "relative_intensity": 0, "raman_active": false, "kinetic_energy": "S 77%, Ga 23%", "motion": "stretches Ga–S"}, {"frequency_cm-1": 295, "symmetry": "B1u", "relative_intensity": null, "raman_active": false, "kinetic_energy": "S 100%", "motion": "stretches Ga–S"}, {"frequency_cm-1": 297, "symmetry": "Eu (⊥ c)", "relative_intensity": 1, "raman_active": false, "kinetic_energy": "S 79%, Ga 21%", "motion": "stretches Ga–S"}, {"frequency_cm-1": 298, "symmetry": "Eg", "relative_intensity": null, "raman_active": true, "kinetic_energy": "S 78%, Ga 22%", "motion": "stretches Ga–S"}, {"frequency_cm-1": 298, "symmetry": "A2u (∥ c)", "relative_intensity": 90, "raman_active": false, "kinetic_energy": "S 55%, Ga 45%", "motion": "stretches Ga–S"}, {"frequency_cm-1": 303, "symmetry": "Eg", "relative_intensity": null, "raman_active": true, "kinetic_energy": "S 81%, Ga 19%", "motion": "stretches Ga–S"}, {"frequency_cm-1": 304, "symmetry": "A1g", "relative_intensity": null, "raman_active": true, "kinetic_energy": "S 100%", "motion": "stretches Ga–S"}, {"frequency_cm-1": 309, "symmetry": "B2g", "relative_intensity": null, "raman_active": true, "kinetic_energy": "S 60%, Ga 40%", "motion": "stretches Ga–S"}, {"frequency_cm-1": 315, "symmetry": "B2u", "relative_intensity": null, "raman_active": false, "kinetic_energy": "S 79%, Ga 21%", "motion": "stretches Ga–S"}, {"frequency_cm-1": 319, "symmetry": "B1g", "relative_intensity": null, "raman_active": true, "kinetic_energy": "S 77%, Ga 23%", "motion": "stretches Ga–S"}, {"frequency_cm-1": 323, "symmetry": "A2g", "relative_intensity": null, "raman_active": false, "kinetic_energy": "S 87%", "motion": "stretches Ga–S"}, {"frequency_cm-1": 326, "symmetry": "Eu (⊥ c)", "relative_intensity": 100, "raman_active": false, "kinetic_energy": "S 65%, Ga 34%", "motion": "stretches Ga–S"}, {"frequency_cm-1": 328, "symmetry": "A1u", "relative_intensity": null, "raman_active": false, "kinetic_energy": "S 88%", "motion": "stretches Ga–S"}, {"frequency_cm-1": 333, "symmetry": "Eu (⊥ c)", "relative_intensity": 10, "raman_active": false, "kinetic_energy": "S 67%, Ga 33%", "motion": "stretches Ga–S"}, {"frequency_cm-1": 335, "symmetry": "Eg", "relative_intensity": null, "raman_active": true, "kinetic_energy": "S 67%, Ga 33%", "motion": "stretches Ga–S"}, {"frequency_cm-1": 346, "symmetry": "Eg", "relative_intensity": null, "raman_active": true, "kinetic_energy": "S 64%, Ga 35%", "motion": "stretches Ga–S"}, {"frequency_cm-1": 352, "symmetry": "B1u", "relative_intensity": null, "raman_active": false, "kinetic_energy": "S 100%", "motion": "stretches Ga–S"}, {"frequency_cm-1": 353, "symmetry": "A1g", "relative_intensity": null, "raman_active": true, "kinetic_energy": "S 100%", "motion": "stretches Ga–S"}, {"frequency_cm-1": 373, "symmetry": "B1g", "relative_intensity": null, "raman_active": true, "kinetic_energy": "S 82%, Ga 18%", "motion": "stretches Ga–S"}, {"frequency_cm-1": 375, "symmetry": "B2u", "relative_intensity": null, "raman_active": false, "kinetic_energy": "S 80%, Ga 20%", "motion": "stretches Ga–S"}, {"frequency_cm-1": 383, "symmetry": "A2g", "relative_intensity": null, "raman_active": false, "kinetic_energy": "S 71%, Ga 29%", "motion": "stretches Ga–S"}, {"frequency_cm-1": 384, "symmetry": "A1u", "relative_intensity": null, "raman_active": false, "kinetic_energy": "S 69%, Ga 31%", "motion": "stretches Ga–S"}, {"frequency_cm-1": 396, "symmetry": "A2u (∥ c)", "relative_intensity": 0, "raman_active": false, "kinetic_energy": "S 67%, Ga 33%", "motion": "stretches Ga–S"}, {"frequency_cm-1": 400, "symmetry": "B2g", "relative_intensity": null, "raman_active": true, "kinetic_energy": "S 73%, Ga 27%", "motion": "stretches Ga–S"}]}, "structure": {"origin_choice": 2, "cell": {"a": 7.594, "c": 12.113}, "sites": [["Bi", "4e", 0.25, 0.25, 0.1201], ["Ga", "4c", 0.25, 0.75, 0.75], ["Ga", "4d", 0.25, 0.75, 0], ["S", "16k", 0.0891, 0.5903, 0.6252]], "relaxed_in": "r²SCAN", "starting_structure": "a calculated one from the Materials Project"}, "ground_state": {"method": "r²SCAN", "program": "dft", "energy_above_hull_meV_per_atom": 0, "magnetic_order": "none"}, "notes_on_the_results": {"notes": ["The second strongest line, at 298 cm⁻¹, is 90% as strong as the strongest, so a small error could make them change places.", "The Born charges, as means over directions and each element's atoms, are 3.35 for Bi, 2.60 for Ga and −2.14 for S. A line's dipole needn't follow from the mean Born charges, since their principal values run from 0.94 to 4.55 for Bi, from 1.13 to 3.65 for Ga and from −3.40 to −1.04 for S."]}, "run_times": {"this_property": ["r²SCAN DFPT Γ-point phonons, permittivity and Born charges with their ground state (28 atoms, 18 k-points, further k-points of its own for the field's response): 98 s on 16 vCPUs (AMD EPYC)."]}}